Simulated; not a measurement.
{"formula": "Sc8P3Te4S", "space_group": "R-3m", "property": "orbital make-up of the electronic states", "method": {"name": "r²SCAN, with Löwdin's projections of the states", "program": "our DFT code", "known_error": "In our tests on 61 crystals, our DFT code and VASP agreed within 0.05 eV on a centre and 1 point on a share nine times in ten, but another choice of orbitals often changes a share by 10 to 60% of itself, and typically moves a centre by 0.1 eV, or by 0.3 for an early metal's d and 0.7 for a metal's p."}, "notes": ["Our DFT code projects the states on free atoms' orbitals, made orthogonal by Löwdin's method, and our own script averages over energy, so counts and shares are approximate.", "A shell's centre is the mean energy of the middle 80% of its filled states, over all its element's atoms, and its marks are the means around their 10% and 90% points. Its count includes its share of the bonds, so a formally empty shell has one too.", "Energies are from the Fermi level, and states are counted down to −17 eV. A shell may have gaps between its marks, so its centre is a mean and needn't be a level. Weight in a distant band can pull a mark far out, and the centre too.", "Densities of states are of both spins, and are converged to about 5%, except beside narrow peaks and in dips. Those at the Fermi level are averaged over about 0.1 eV, so beside a steep edge they take in its tail.", "The rest of the states lies in shells that aren't named, such as most elements' outer s, or in no orbital, as between the atoms. Most metals' empty p shells aren't projected on, so their neighbours' counts and shares take in part of that weight.", "The d shell of Sc is wide enough to take in part of the neighbours' states, so its weight in the filled states and at the Fermi level can be too high.", "These states are calculated without spin–orbit coupling, which would split Te 5p."], "values": {"filled_shells": {"Sc 3d": {"electrons_per_atom": 1.9, "centre_eV": -2.94, "lower_mark_eV": null, "upper_mark_eV": -0.3}, "P 3p": {"electrons_per_atom": 4.1, "centre_eV": -3.61, "lower_mark_eV": -5.2, "upper_mark_eV": -2.7}, "Te 5s": {"electrons_per_atom": 1.7, "centre_eV": -12.27, "lower_mark_eV": -12.9, "upper_mark_eV": -11.1}, "Te 5p": {"electrons_per_atom": 4.7, "centre_eV": -3.86, "lower_mark_eV": -5.5, "upper_mark_eV": -2.2}, "S 3p": {"electrons_per_atom": 4.8, "centre_eV": -5.4, "lower_mark_eV": -6.1, "upper_mark_eV": -4.0}}, "states_at_the_fermi_level_per_eV_per_atom": 0.43, "mean_states_per_eV_per_atom_in_ranges_from_the_fermi_level": {"−1.5 to 0 eV": 0.22, "−0.3 to 0 eV": 0.44, "0 to 0.3 eV": 0.46, "0 to 1.5 eV": 0.78}, "shares_at_the_fermi_level_percent": {"Sc 3d": 86, "Te 5p": 5, "P 3p": 2, "S 3p": 1, "the rest": 7}, "states_at_the_fermi_level_per_eV_per_atom_of_its_element": {"Sc 3d": 0.73, "P 3p": 0.046, "Te 5s": 0.005, "Te 5p": 0.078, "S 3p": 0.039}}, "structure": {"cell": {"a": 7.788, "c": 19.899}, "sites": [["Sc", "6c", 0, 0, 0.2351], ["Sc", "18h", 0.1642, 0.8358, 0.0985], ["P", "9d", 0.5, 0, 0.5], ["Te", "3a", 0, 0, 0], ["Te", "9e", 0.5, 0, 0], ["S", "3b", 0, 0, 0.5]], "relaxed_in": "r²SCAN", "starting_structure": "a calculated one from the Alexandria database"}, "ground_state": {"method": "r²SCAN", "program": "our DFT code", "energy_above_hull_meV_per_atom": 34, "magnetic_order": "none"}, "notes_on_the_results": {"notes": ["Part of Sc 3d lies far down, among the s bands, which pull its lower mark down to −7.8 eV, so that isn't given as a value.", "Within 1.5 eV of the Fermi level the density of states, per eV and atom and averaged over about 0.1 eV, is highest (1.72) at the upper end of that range. Within 1.5 eV of the Fermi level it is lowest (0.054) at −1.30 eV."]}, "run_times": {"this_property": ["Our DFT code, r²SCAN single point with density of states (16 atoms, 6×6×6 k-mesh, 11×11×11 k-mesh for the density of states): 53 s on 16 vCPUs (Intel Xeon)."]}}